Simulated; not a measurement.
{"formula": "YBiMg2O6", "space_group": "R3", "property": "effective masses", "method": {"name": "r²SCAN without spin–orbit coupling or phonons, as the bare bands' conductivity masses, averaged over each edge's carriers at 300 K", "program": "The DFT code and BoltzTraP2 26.3.1", "known_error": "We have no test on bands as narrow as its holes', whose masses depend strongly on the functional, and whose real carriers often hop as small polarons, while in our tests the electrons' masses of 12 semiconductors were 8% off HSE06's."}, "notes": ["A carrier's mass is the harmonic mean over directions.", "The distance to the next band is the least at one k-point, among the states within 0.1 eV of the edge.", "Spin–orbit coupling on its heavy atoms can change the masses markedly.", "Coordinates of k are in the reciprocal axes of the conventional cell.", "The remaining notes are on the crystal's structure and ground state.", "The gap in r²SCAN is typically 20 to 30% too narrow, by our tests."], "values": {"electron_mass_mₑ": 0.6, "electron_masses_by_direction_mₑ": {"in the ab plane": 0.56, "along c": 0.72}, "electron_density_of_states_mass_mₑ": 0.57, "effective_density_of_conduction_states_at_300_K_per_cm3": 1.1e+19, "conduction_bottom_at": "Γ", "distance_to_the_next_conduction_band_eV": 4.35, "hole_mass_mₑ": 6.8, "hole_masses_by_direction_mₑ": {"in the ab plane": 6.8, "along c": 6.8}, "hole_density_of_states_mass_mₑ": 20, "effective_density_of_valence_states_at_300_K_per_cm3": 2.3e+21, "valence_top_at": "near k = (0.39, 0.17, 0.56)", "distance_to_the_next_valence_band_eV": 0.01}, "structure": {"cell": {"a": 5.406, "c": 14.452}, "sites": [["Y", "3a", 0, 0, 0], ["Bi", "3a", 0, 0, 0.4885], ["Mg", "3a", 0, 0, 0.2814], ["Mg", "3a", 0, 0, 0.7844], ["O", "9b", 0.0056, 0.3105, 0.884], ["O", "9b", 0.028, 0.635, 0.0545]], "relaxed_in": "r²SCAN", "starting_structure": "a calculated one from the Alexandria database"}, "ground_state": {"method": "r²SCAN", "program": "dft", "energy_above_hull_meV_per_atom": 25, "magnetic_order": "none"}, "run_times": {"this_property": ["r²SCAN single point with band energies, 2 runs (10 atoms, 98 k-points): 8 s (bands at 1 k-point) and 14 s (bands at 74 k-points) on 4 vCPUs (AMD EPYC).", "r²SCAN single point with band energies, 4 runs (10 atoms, 98 k-points): from 11 s (bands at 270 k-points) to 18 s (bands at 320 k-points) on 16 vCPUs (AMD EPYC), summing to 55 s.", "BoltzTraP2, band interpolation and Boltzmann transport (10 atoms, 6 bands, 603 irreducible k-points): 12 s on 4 vCPUs (Intel Xeon).", "Together these used 17 vCPU-minutes."]}}